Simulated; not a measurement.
{"formula": "Y3In2Te6", "space_group": "C2/m", "property": "relaxed structure and formation energy", "method": {"name": "r²SCAN+rVV10", "program": "dft"}, "notes": ["A learned potential took the relaxation's first steps, and DFT finished it. No distortion of lower symmetry was looked for, except any that an order of spins or orbitals brings, so the crystal may be unstable against one.", "The values with spin–orbit coupling rest on a further run, with no atom moved. All the others leave it out.", "The hull is built from a list of measured and predicted phases of these elements, in the same method. Most of those were relaxed by a learned potential and then loosely by DFT, which in a few left the potential's cell as it was.", "In our tests the cohesive energies of 22 transition metals missed by 0.4 eV per atom on average, and a compound carries its elements' errors in proportion.", "The states at the Fermi level are averaged over about 0.1 eV.", "A label such as Y1 counts that element's sites, in the structure's order.", "The formation energy is relative to hcp Y (ferromagnetic in r²SCAN+rVV10, unlike the real metal; the moments lower that metal by about 40 meV per Y atom), fcc In and trigonal Te.", "Our list of phases has no other structure of this formula, so none was compared."], "structure": {"cell": {"a": 7.527, "b": 13.041, "c": 8.002, "beta": 108.32}, "sites": [["Y", "2a", 0, 0, 0], ["Y", "4g", 0, 0.3327, 0], ["In", "4h", 0, 0.1668, 0.5], ["Te", "4i", 0.253, 0, 0.7669], ["Te", "8j", 0.244, 0.1677, 0.2353]], "relaxed_in": "r²SCAN+rVV10", "before_relaxation": {"source": "a calculated one from the Alexandria database", "space_group": "C2/m", "cell": {"a": 7.597, "b": 13.15, "c": 8.159, "beta": 107.98}, "sites": [["Y", "2a", 0, 0, 0], ["Y", "4g", 0, 0.333, 0], ["In", "4h", 0, 0.1671, 0.5], ["Te", "4i", 0.2543, 0, 0.7719], ["Te", "8j", 0.2411, 0.1684, 0.2297]]}}, "values": {"formation_energy_eV_per_atom": -1.21, "energy_above_hull_meV_per_atom": 59, "cohesive_energy_eV_per_atom": 4.24, "band_gap_eV": 0.0, "states_at_fermi_level_per_eV_per_atom": 0.37, "unenhanced_sommerfeld_coefficient_mJ_per_K2_per_mol_of_atoms": 0.88, "density_g_per_cm3": 5.62, "volume_Å3_per_atom": 33.89, "magnetic_order": "none", "formation_energy_with_spin_orbit_eV_per_atom": -1.202, "band_gap_with_spin_orbit_eV": 0.0, "states_at_fermi_level_with_spin_orbit_per_eV_per_atom": 0.37, "dimensions_of_bonding": 3, "is_polar": false, "nearest_neighbours_Å": {"Y–Te": 3.06, "In–Te": 3.21}, "neighbours": {"Y1": "6 Te (2 at 3.06 and 4 at 3.09 Å) [YTe₆ octahedron]", "Y2": "6 Te (2 at 3.06, 2 at 3.08 and 2 at 3.09 Å) [YTe₆ octahedron]", "In": "6 Te (4 at 3.21 and 2 at 3.22 Å) [InTe₆ octahedron, angles 85 to 96°]", "Te1": "3 Y (1 at 3.06 and 2 at 3.08 Å) and 2 In at 3.22 Å", "Te2": "3 Y (1 at 3.06 and 2 at 3.09 Å) and 2 In at 3.21 Å"}, "lowest_mixture_of_other_formulas": [{"formula": "Y2Te3", "space_group": "Fddd", "share_of_atoms": 0.682, "formation_energy_eV_per_atom": -1.685, "structure_is_from": "the Materials Project"}, {"formula": "In4Te3", "space_group": "Pnnm", "share_of_atoms": 0.318, "formation_energy_eV_per_atom": -0.377, "structure_is_from": "the Materials Project"}], "energy_above_that_mixture_meV_per_atom": 59}, "notes_on_the_results": {"notes": ["Through its 6 Te, each Y shares edges with 6 Y and 4 In, and corners with 4 In. Through its 6 Te, In shares edges with 6 Y and 3 In, and corners with 6 Y.", "The relaxed crystal is itself among the listed phases, one from Alexandria.", "No lower state came from starting with parallel or opposed spins."], "on_the_method": {"known_error": "On compounds with a large volume per atom in our tests, it missed measured formation enthalpies by 0.06 eV per atom and volumes by 1.7% on average. Its competing phases and elements may have used any of our builds. Put on one zero, their energies agreed within 0.13 meV per atom in nine of ten, but about one magnetic run in fifty ended in another state."}}, "run_times": {"relaxation_and_ground_state": ["The learned potential PET-MAD, first guess at the structure, which DFT may not use (11 atoms): 21 s on 4 vCPUs (AMD EPYC).", "r²SCAN+rVV10 single point (11 atoms, 3×3×3 k-mesh, spin-polarised): 23 s on 4 vCPUs (AMD EPYC).", "r²SCAN+rVV10 single point, 12 runs: from 6 s (11 atoms, 96 k-points, light settings) to 29 s (22 atoms, 50 k-points, spin-polarised, light settings) on 16 vCPUs (AMD EPYC), summing to 2.9 min.", "r²SCAN+rVV10 relaxation (11 atoms, 96 k-points, 5 steps): 17 s on 16 vCPUs (AMD EPYC).", "r²SCAN+rVV10 single point with band energies (11 atoms, 135 k-points, bands at 189 k-points): 25 s on 16 vCPUs (AMD EPYC).", "r²SCAN+rVV10 single point with density of states (11 atoms, 4×4×4 k-mesh, 8×8×8 k-mesh for the density of states): 12 s on 16 vCPUs (AMD EPYC).", "r²SCAN+rVV10+SOC single point with density of states (11 atoms, 4×4×4 k-mesh, 8×8×8 k-mesh for the density of states): 55 s on 16 vCPUs (AMD EPYC).", "Together these used 78 vCPU-minutes."]}}